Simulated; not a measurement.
{"formula": "K3AcU2O9", "space_group": "P-3m1", "property": "Bader charges", "method": {"name": "r²SCAN, with Bader's analysis of the density", "program": "our DFT code", "known_error": "In our tests on over 100 crystals, our DFT code's and VASP's mean charges of an element differed by 0.01 e in the median, and by about 0.3 e at most, in perchlorates, where our DFT code's match a calculation with all the electrons."}, "notes": ["A Bader charge is not an oxidation state: in a salt it's usually smaller, and in an alloy it also counts how the atoms share the space.", "Our own script averages the atoms' charges, and gives any maximum of the density on a bond between two like atoms of a non-metal or metalloid to those atoms.", "The values leave out spin–orbit coupling.", "The remaining notes are on the crystal's structure and ground state.", "Where empty 5f levels set the gap, that in r²SCAN can be far narrower than a hybrid functional's, and we haven't tested it against measurement.", "With spin–orbit coupling a gap in r²SCAN is usually too narrow, so it needn't be nearer the real one than the gap without."], "structure": {"cell": {"a": 6.226, "c": 7.733}, "sites": [["K", "1a", 0, 0, 0], ["K", "2d", "1/3", "2/3", 0.3231], ["Ac", "1b", 0, 0, 0.5], ["U", "2d", "1/3", "2/3", 0.8431], ["O", "3e", 0.5, 0, 0], ["O", "6i", 0.1802, 0.8198, 0.6932]], "relaxed_in": "r²SCAN", "starting_structure": "a calculated one from the Alexandria database"}, "values": {"mean_charges_e": {"K": 0.87, "Ac": 2.3, "U": 2.98, "O": -1.21}, "mean_basin_volumes_Å3": {"K": 19.8, "Ac": 21.8, "U": 14.3, "O": 16.6}}, "ground_state": {"method": "r²SCAN", "program": "our DFT code", "energy_above_hull_meV_per_atom": 36, "magnetic_order": "none"}, "run_times": {"this_property": ["Our DFT code, r²SCAN single point with Bader charges (15 atoms, 144 k-points): 44 s on 4 vCPUs (Intel Xeon)."]}}